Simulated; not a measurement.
{"step": "Al(acac)Cl2* → Al(acac)Cl* + Cl*", "abbreviations": {"acac": "acetylacetonate, C5H7O2"}, "face": "θ-CuAl₂(101)", "about": "Part of a network of reactions for the thermal atomic layer deposition of CuAl2 on itself. The slab was cut from the crystal at rev-vdW-DF2's lattice (a = 6.044, c = 4.870 Å), and is 6.3 Å thick, with its lowest 42% of atoms held and Al and Cu outermost. In rev-vdW-DF2 its surface energy is 20% above that of the lowest face that was tried, (001), at chemical potentials midway between those of the film's equilibria with its two neighbouring solids. In rev-vdW-DF2's tests of this slab with Cl, CO and an adatom, a finer k-mesh than the energies' moved an energy of adsorption by up to 0.03 eV (2.5%), a wider cell (where the site was the same) by 0.01 eV (1.1%), and more held layers by 0.11 eV (10.4%), where the percentages are of those energies' mean size. By rev-vdW-DF2's static energies this ending would take up more Al even at the film's Al-poor limit, so a lone fragment here binds to a face that would probably be partly covered. The film is taken to be this form of the crystal, though it may grow in another, or be amorphous.", "method": "Plane-wave PAW DFT in our DFT code. rev-vdW-DF2 made the structures and vibrations, from starts that learned potentials proposed, and r²SCAN+rVV10, optB88-vdW and RPBE are single points on those structures. optB88-vdW is close kin to rev-vdW-DF2, so their agreement shows little, and RPBE has no dispersion, so it binds large fragments too weakly. A star marks what is adsorbed. Each fragment is alone in its cell on a clean face, where a film that grows is crowded and rough. Energies are electronic, with no zero-point energy unless they say so. The slab is Al64Cu32, with its lowest 40 atoms held, in a cell of 1.88 nm² by 25 Å, with a dipole correction. Its k-mesh is 2×2 shifted for structures and 2×2 shifted for energies, which are extrapolated from a Gaussian smearing of 0.2 eV. Each energy had a search for lower electronic states. rev-vdW-DF2's also tested for a magnet, and the other methods have spin only where it found one. Wavenumbers are with the slab held still, so by the reduced mass the stretch of a bond to one of its atoms is too low, by up to about half where that atom is much the lighter. Reactants and products are each at their lowest found, and apart, from runs that aren't among those timed here. Free molecules and solids were relaxed in rev-vdW-DF2 too, in cells and meshes of their own, and each method has one cutoff for them and the slab. Atoms count as bonded within 1.22 times the sum of their covalent radii plus 0.1 Å, and hollows of different stacking aren't told apart.", "search": "The learned potential PET-MAD began 18 scans and 40 guesses with the bonds half made, and refined the lowest, which it also tried at 24 other places. Another learned potential climbed from 32 copies of the lowest tops. DFT tried 3 of the lowest paths, and a lower one may exist. Moves between sites and conformers are taken to be faster than the step. One calculator jumped between all these structures, which is the likely cause of any warning on its trajectory's energy.", "known_errors": ["Against 15 barriers of small molecules on Ru, Rh, Ir and NiAl, derived from measurements (three are those of functionals that match molecular beams, one of them RPBE), the mean absolute error was 0.41 eV (46% of the mean size) in rev-vdW-DF2, 0.50 (55%) in r²SCAN+rVV10, 0.35 (39%) in optB88-vdW and 0.16 (18%) in RPBE. On average rev-vdW-DF2 put the 7 from the gas 0.56 eV (77%) too low, the 5 splittings on the surface 0.29 eV (31%) too low and the 3 recombinations 0.28 eV (22%) too high. In rev-vdW-DF2, 29 differences between them of over 0.2 eV (0.87 on average) were 58% off, and 86% had the right sign. So rev-vdW-DF2 missed our pass mark (0.2 eV and 25%, with differences under 50% off and 85% right in sign). RPBE met it. Trends between faces are barely tested. No measured case had a halogen, a precursor or a large ligand, or was on Mo or a silicide.", "In all 26 whole reactions that were checked against tabulated enthalpies (of metal halides, carbonyls and RuO₄), all four methods put the way from the gaseous precursor to the film too far uphill, by a mean 1.6 to 1.9 eV a molecule (47% to 57% of the mean size). Their spread doesn't show this error, and how it's shared among the steps is unknown.", "A random 162 steps were searched again on PET-MAD alone, about three times as hard and from another seed. In rev-vdW-DF2 its top was over 0.1 eV lower (about 14% of a typical barrier) in 24, and that much higher in 11. Only 10 of the lower ones were converged saddles that lead to the products, and those were at most 0.5 eV lower.", "As a test of the program alone, VASP made r²SCAN+rVV10 single points on the same structures for 1099 steps of smaller fragments without spin. Its barriers differed from our DFT code's by a mean 0.004 eV (0.6% of their mean size), and by at most 0.03."], "outcome": "On the lowest proposed path DFT found no saddle, and its start relaxed straight to the products. The top is no stationary point: DFT relaxed it with its reacting coordinates held where PET-MAD's path was highest, and with springs on any other bond within the adsorbate that was about to part.", "top_above_the_reactants_eV": {"r²SCAN+rVV10": -0.07, "RPBE": 0.02}, "top_above_the_free_molecule_eV": {"r²SCAN+rVV10": -1.3, "optB88-vdW": -1.27, "RPBE": 0.71, "signs": "differ, but only by RPBE's"}, "reaction_energy_eV": {"rev-vdW-DF2": -0.45, "r²SCAN+rVV10": -0.6, "optB88-vdW": -0.43, "RPBE": -0.48, "range": "0.17 eV, 35% of their mean size (0.17 eV without RPBE)", "signs": "agree"}, "rates": {"about": "By transition-state theory, at kT/h over the highest in free energy of the top and the two sides, with no tunnelling, diffusion or count of equivalent paths. Where two fragments meet, a constant is per site, and is to be multiplied by both coverages. The adsorbate's atoms vibrate harmonically on a rigid slab, with imaginary modes and those under 50 cm⁻¹ raised to that, which understates the entropy of what is loosely bound.", "°C": [200, 300, 400], "forward": {"rev-vdW-DF2_zero_point_change_to_the_top_eV": -0.01, "rev-vdW-DF2_prefactor_over_the_top_at_300_°C_per_s": "2.8e+12", "log10_rate_constant_per_s": {"rev-vdW-DF2": [12.6, 12.6, 12.6], "r²SCAN+rVV10": [13.0, 13.1, 13.1], "optB88-vdW": [12.7, 12.7, 12.7], "RPBE": [12.4, 12.4, 12.4], "range": [0.6, 0.7, 0.7], "range_without_RPBE": [0.4, 0.5, 0.5]}}, "backward": {"rev-vdW-DF2_zero_point_change_to_the_top_eV": -0.01, "rev-vdW-DF2_prefactor_over_the_top_at_300_°C_per_s": "1.5e+12", "log10_rate_constant_per_s": {"rev-vdW-DF2": [7.5, 8.3, 8.9], "r²SCAN+rVV10": [6.3, 7.5, 8.3], "optB88-vdW": [7.8, 8.5, 9.1], "RPBE": [7.0, 7.9, 8.5], "range": [1.5, 1.0, 0.8], "range_without_RPBE": [1.5, 1.0, 0.8]}}, "from_the_gas": {"about": "Of an ideal gas that is trapped at every collision, and then either leaves or takes this step, on 15 sites a nm².", "collisions_per_site_and_s_at_10_Pa": [5800.0, 5200.0, 4800.0], "log10_chance_per_collision": {"rev-vdW-DF2": [0.0, 0.0, 0.0], "r²SCAN+rVV10": [0.0, 0.0, 0.0], "optB88-vdW": [0.0, 0.0, 0.0], "RPBE": [-14.7, -13.3, -12.3], "range": [14.7, 13.3, 12.3], "range_without_RPBE": [0.0, 0.0, 0.0]}}}, "in_rev-vdW-DF2": {"apart": {"Al(acac)Cl2*": "C to 1 Cu; O to 1 Al (×2)", "Al(acac)Cl*": "Al to 2 Al and 1 Cu; O to 1 Al (×2); C to 1 Al", "Cl*": "Cl to 1 Al and 1 Cu"}, "along_the_path": {"top": {"eV_against_the_top_on_the_structures_mesh": 0.0, "parting_Al1–Cl16_Å": 3.12, "bonded": "Al to 2 Al and 1 Cu; C to 1 Al; O to 1 Al (×2); Cl to 1 Al"}, "after": {"eV_against_the_top_on_the_structures_mesh": 0.0, "parting_Al1–Cl16_Å": 3.24, "bonded": "Al to 2 Al and 1 Cu; C to 1 Al; O to 1 Al (×2); Cl to 1 Al"}}, "at_the_top": {"bonds_to_the_slab_Å": {"Al1–Cu(s)": [2.42], "Al1–Al(s)": [2.88, 2.93], "C6–Al(s)": [2.15], "O7–Al(s)": [1.89], "O15–Al(s)": [1.85], "Cl16–Al(s)": [2.19]}, "own_bonds_Å": {"C2–C6": 1.52, "Al1–O7": 1.83, "C6–O7": 1.47, "C6–C8": 1.48, "C8–C10": 1.35, "C10–C11": 1.49, "Al1–O15": 1.91, "C10–O15": 1.41, "Al1–Cl17": 2.12}, "bader_charge_e": -1.83, "bader_charges_e": {"Al1": 2.22, "C2": 0.03, "C6": -0.07, "O7": -1.43, "C8": -0.03, "C10": 0.39, "C11": 0.04, "O15": -1.46, "Cl16": -0.82, "Cl17": -0.81}, "work_function_eV": {"clean": 4.58, "with_it": 4.71}, "d_band_centre_of_the_bonded_atoms_when_clean_eV": -3.3, "largest_move_of_a_slab_atom_Å": 0.29, "wavenumbers_cm-1": "37 54 66 80 85 99 118 131 170 187 194 221 242 260 271 288 315 352 391 400 478 498 545 569 578 700 772 825 854 927 990 1009 1016 1045 1142 1163 1277 1350 1361 1407 1418 1424 1434 1623 2896 2915 2961 2983 3001 3032 3062", "structure_Å": "Al1 0.00 0.00 1.86; C2 3.65 0.35 2.90; H3 3.94 1.34 2.51; H4 3.01 0.50 3.79; H5 4.57 -0.17 3.23; C6 2.92 -0.46 1.84; O7 1.74 0.31 1.42; C8 2.55 -1.81 2.32; H9 3.35 -2.33 2.86; C10 1.37 -2.46 2.27; C11 1.06 -3.76 2.93; H12 0.32 -3.61 3.73; H13 0.61 -4.47 2.21; H14 1.97 -4.21 3.35; O15 0.24 -1.88 1.64; Cl16 0.25 3.11 2.01; Cl17 -0.62 0.18 3.88; Al(s) 1.69 0.66 -0.44; Cu(s) -0.94 0.33 -0.35; Al(s) -0.40 -2.10 -0.08; Al(s) 4.12 -0.47 0.05; Al(s) -0.79 2.79 0.10"}}, "notes": ["Whatever has over nine atoms other than H is in a wider cell than the rest. Each energy is taken against its own cell's clean slab.", "In RPBE the reactant lies above the free molecule at this structure, so that method's rates here mean little.", "No barrier was sought between the gas and its adsorbed state.", "In r²SCAN+rVV10 the top lies below the reactants or the products, so the barrier is only the rise to the higher of those."], "run_times": ["a search for a fragment's poses with the learned potential PET-MAD (113 atoms): 967 s on 16 vCPUs (AMD EPYC).", "a search for a step's saddles with the learned potential PET-MAD (113 atoms): 772 s on 16 vCPUs (AMD EPYC).", "rev-vdW-DF2 search for a saddle and its ends in our DFT code, with the learned potential PET-MAD choosing the steps, 2 runs (113 atoms): 285 to 734 s each on 16 vCPUs (AMD EPYC).", "rev-vdW-DF2 relaxation of a slab in our DFT code (96 atoms): 142 s on 16 vCPUs (Intel Xeon).", "rev-vdW-DF2 single point on a slab in our DFT code, with a search for lower electronic states, 3 runs (96 to 113 atoms): 40 to 364 s each on 16 vCPUs (Intel Xeon).", "r²SCAN+rVV10 single point on a slab in our DFT code, with a search for lower electronic states, 2 runs (96 to 113 atoms): 136 to 256 s each on 16 vCPUs (Intel Xeon).", "optB88-vdW single point on a slab in our DFT code, with a search for lower electronic states, 2 runs (96 to 113 atoms): 31 to 94 s each on 16 vCPUs (AMD EPYC, Intel Xeon).", "RPBE single point on a slab in our DFT code, with a search for lower electronic states, 2 runs (96 to 113 atoms): 27 to 71 s each on 16 vCPUs (AMD EPYC, Intel Xeon).", "searches for saddles and their ends with a learned potential, and not DFT (113 atoms): 26 s on one shared H100.", "rev-vdW-DF2 force constants of an adsorbate by finite differences in our DFT code, 3 runs (113 atoms): 731 to 994 s each on 16 vCPUs (AMD EPYC, Intel Xeon)."]}